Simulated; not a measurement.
{"formula": "Zr2TiIn3", "space_group": "Cmmm", "property": "magnetic moments under pressure", "method": {"name": "r²SCAN, from cells of slightly less and more volume with the shape and atoms relaxed, at 0 K", "program": "dft", "known_error": "In our tests of r²SCAN on three strongly magnetic metals, the net moment's fall with pressure was within 12% of the measured one in two of them, but three times too small in YFe₂, and in 29 crystals whose d ln m/d ln V was 1 or more, another meta-GGA found no magnetic order in half, and typically differed by a factor of two in the rest."}, "notes": ["The remaining notes are on the crystal's structure and ground state.", "r²SCAN can give a metal moments that are too large, or that the real one lacks, and can choose the wrong order."], "values": {"log_moment_slope_with_log_volume": 1.83, "hydrostatic_bulk_modulus_GPa": 97.2}, "structure": {"cell": {"a": 4.362, "b": 13.08, "c": 4.44}, "sites": [["Zr", "4i", 0, 0.3371, 0], ["Ti", "2a", 0, 0, 0], ["In", "2c", 0.5, 0, 0.5], ["In", "4j", 0, 0.1642, 0.5]], "relaxed_in": "r²SCAN", "starting_structure": "a calculated one from the Alexandria database"}, "ground_state": {"method": "r²SCAN", "program": "dft", "energy_above_hull_meV_per_atom": 0, "magnetic_order": "antiferromagnetic"}, "notes_on_the_results": {"notes": ["With 2% less and more volume (steps of 0.02 in ln V), and the shape and atoms relaxed, in the same magnetic order, the pressure changes by +2.03 and −1.86 GPa, which is a bulk modulus of 97.2 GPa. Each 1% of volume changes a by 0.33%, b by 0.34% and c by 0.34%.", "The integral of the spin density's size, which is 0.31 μB per atom, changes by −3.69% when squeezed and by +3.63% when stretched, so d ln m/d ln V is 1.83."]}, "run_times": {"this_property": ["r²SCAN relaxation in a fixed cell, 6 runs (12 atoms, 400 k-points, spin-polarised): from 18 s (1 step) to 31 s (3 steps) on 16 vCPUs (AMD EPYC), summing to 2.4 min."]}}